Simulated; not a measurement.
{"formula": "Tl2CrCl5", "space_group": "P4/mmm", "property": "band gap", "method": {"name": "HSE06, without phonons or spin–orbit coupling, but for the values that name the coupling", "program": "dft", "known_error": "In our tests on 44 magnetic insulators of 3d metals, HSE06 missed the measured gap, mostly an edge of absorption, by 0.7 eV on average, and was usually too wide."}, "notes": ["Whether the gap is direct is judged in the zone of the magnetic cell, which is twice as large as the crystal's primitive cell and folds its bands.", "Excitations within a partly filled d shell can absorb light far below this gap.", "That is with the moments along c, and is only an estimate, since a magnet's band edges may be other states in the two methods.", "The remaining notes are on the crystal's structure and ground state.", "r²SCAN+U+rVV10 can choose the wrong magnetic order, or give one to a crystal that really has none."], "values": {"band_gap_eV": 2.6, "gap_type": "indirect, but nearly direct", "least_direct_gap_eV": 2.62, "band_gap_with_spin_orbit_eV": 2.59, "sizes_of_the_largest_moments_within_atomic_spheres_μB": {"Cr": 2.74}}, "structure": {"cell": {"a": 6.885, "c": 4.688}, "sites": [["Tl", "2e", 0, 0.5, 0.5], ["Cr", "1a", 0, 0, 0], ["Cl", "1b", 0, 0, 0.5], ["Cl", "4j", 0.2405, 0.2405, 0]], "relaxed_in": "r²SCAN+U+rVV10 (U = 1 eV on Cr)", "starting_structure": "a calculated one, made by putting other elements into a structure from the Materials Project or the Crystallography Open Database and relaxing it with the learned potential PET-OMat"}, "ground_state": {"method": "r²SCAN+U+rVV10", "program": "dft", "energy_above_hull_meV_per_atom": 53, "band_gap_eV": 1.72, "band_gap_with_spin_orbit_eV": 1.71, "magnetic_order": "antiferromagnetic"}, "notes_on_the_results": {"notes": ["The gap with spin–orbit coupling is HSE06's, less the 0.01 eV that the coupling takes from the gap in r²SCAN+U+rVV10 on this structure."]}, "run_times": {"this_property": ["HSE06 single point with band energies (16 atoms, 3×3×3 k-mesh, bands at 5 k-points, spin-polarised): 32 s on 16 vCPUs (AMD EPYC)."]}}